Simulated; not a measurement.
{"formula": "In2TaBr6", "space_group": "P-1", "property": "effective masses", "method": {"name": "r²SCAN+rVV10 without spin–orbit coupling or phonons, as the bare bands' conductivity masses, averaged over each edge's carriers at 300 K", "program": "The DFT code and BoltzTraP2 26.3.1", "known_error": "We have no test on magnets or on bands as narrow as its holes', whose masses depend strongly on the functional, and whose real carriers often hop as small polarons."}, "notes": ["A carrier's mass is the harmonic mean over directions.", "The distance to the next band is the least at one k-point, among the states within 0.1 eV of the edge.", "Spin–orbit coupling on its heavy atoms can change the masses markedly.", "The moments are held in their order, which a real crystal may have lost at 300 K. Another order, even of nearly the same energy, can halve or double a heavy mass.", "The remaining notes are on the crystal's structure and ground state.", "Without a U, the gap in r²SCAN+rVV10 of a compound with moments on an open d shell can be several times too narrow.", "The magnetic orders were compared without spin–orbit coupling, which is strong on Ta, and can change which is lowest.", "r²SCAN+rVV10 can choose the wrong magnetic order, or give one to a crystal that really has none."], "caution": "Some of these results are doubtful; see the notes after them.", "structure": {"cell": {"a": 5.994, "b": 7.278, "c": 7.311, "alpha": 61.08, "beta": 89.55, "gamma": 89.37}, "sites": [["In", "2i", 0.1652, 0.342, 0.337], ["Ta", "1a", 0, 0, 0], ["Br", "2i", 0.2341, 0.3353, 0.8766], ["Br", "2i", 0.2379, 0.7943, 0.333], ["Br", "2i", 0.2462, 0.8755, 0.7982]], "relaxed_in": "r²SCAN+rVV10", "starting_structure": "a calculated one from the Alexandria database"}, "values": {"electron_mass_mₑ": 2.6, "electron_masses_by_direction_mₑ": {"along b": 1.0, "at 13° from the normal to the ab plane": 7.0, "at 13° from a": 17}, "electron_mass_within_layers_mₑ": 1.8, "electron_density_of_states_mass_mₑ": 4.3, "effective_density_of_conduction_states_at_300_K_per_cm3": 2.2e+20, "distance_to_the_next_conduction_band_of_its_spin_eV": 0.0, "hole_mass_mₑ": 4.2, "hole_masses_by_direction_mₑ": {"at 20° from the normal to the ac plane": 2.3, "at 16° from c": 5.2, "at 21° from a": 12}, "hole_mass_within_layers_mₑ": 3.4, "hole_density_of_states_mass_mₑ": 4.0, "effective_density_of_valence_states_at_300_K_per_cm3": 2e+20, "distance_to_the_next_valence_band_of_its_spin_eV": 1.47}, "ground_state": {"method": "r²SCAN+rVV10", "program": "dft", "energy_above_hull_meV_per_atom": 67, "magnetic_order": "antiferromagnetic"}, "notes_on_the_results": {"notes": ["The gap of these bands, 0.36 eV, is well under HSE06's, 1.17, so their edges may be other states than the real ones, or have other shapes.", "The magnetic cell is twice as large as the crystal's primitive cell. That folds the bands, so the next band can be the same one, brought from another wavevector.", "The remaining notes are on the crystal's structure and ground state.", "The crystal's relaxation began in space group C2/m with 9 atoms in the primitive cell, and didn't keep that symmetry."]}, "run_times": {"this_property": ["r²SCAN+rVV10 single point with band energies, 5 runs (18 atoms, 72 k-points, spin-polarised): from 28 s (bands at 62 k-points) to 4.1 min (bands at 320 k-points) on 16 vCPUs (Intel Xeon), summing to 10 min.", "BoltzTraP2, band interpolation and Boltzmann transport (18 atoms, 8 bands, 589 irreducible k-points): 8 s on 4 vCPUs (AMD EPYC).", "Together these used 2.7 vCPU-hours."]}}